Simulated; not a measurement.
{"formula": "Ni8Pd2Cu", "space_group": "P-1", "property": "orbital make-up of the electronic states", "method": {"name": "r²SCAN, with Löwdin's projections of the states", "program": "our DFT code", "known_error": "In our tests on 61 crystals, our DFT code and VASP agreed within 0.05 eV on a centre and 1 point on a share nine times in ten, but another choice of orbitals often changes a share by 10 to 60% of itself, and typically moves a centre by 0.1 eV, or by 0.3 for an early metal's d and 0.7 for a metal's p."}, "notes": ["Our DFT code projects the states on free atoms' orbitals, made orthogonal by Löwdin's method, and our own script averages over energy, so counts and shares are approximate.", "A shell's centre is the mean energy of the middle 80% of its filled states, over all its element's atoms, and its marks are the means around their 10% and 90% points. Its count includes its share of the bonds, so a formally empty shell has one too.", "Energies are from the Fermi level, and states are counted down to −12 eV. A shell may have gaps between its marks, so its centre is a mean and needn't be a level. Weight in a distant band can pull a mark far out, and the centre too.", "Densities of states are of both spins, and are converged to about 5%, except beside narrow peaks and in dips. Those at the Fermi level are averaged over about 0.1 eV, so beside a steep edge they take in its tail.", "The rest of the states lies in shells that aren't named, such as most elements' outer s, or in no orbital, as between the atoms. Most metals' empty p shells aren't projected on, so their neighbours' counts and shares take in part of that weight.", "The remaining notes are on the crystal's structure and ground state.", "r²SCAN can give a metal moments that are too large, or that the real one lacks, and can choose the wrong order."], "structure": {"cell": {"a": 4.388, "b": 5.646, "c": 5.678, "alpha": 107.45, "beta": 97.35, "gamma": 104.9}, "sites": [["Ni", "2i", 0.0853, 0.3567, 0.8093], ["Ni", "2i", 0.1814, 0.7359, 0.6376], ["Ni", "2i", 0.2677, 0.0784, 0.4563], ["Ni", "2i", 0.4491, 0.8284, 0.0943], ["Pd", "2i", 0.363, 0.4535, 0.2638], ["Cu", "1a", 0, 0, 0]], "relaxed_in": "r²SCAN", "starting_structure": "a calculated one from the Alexandria database"}, "values": {"filled_shells": {"Ni 3d": {"electrons_per_atom": 8.8, "centre_eV": -2.15, "lower_mark_eV": -4.2, "upper_mark_eV": -0.7}, "Pd 4d": {"electrons_per_atom": 9.3, "centre_eV": -3.62, "lower_mark_eV": -5.4, "upper_mark_eV": -1.1}, "Cu 3d": {"electrons_per_atom": 9.7, "centre_eV": -2.89, "lower_mark_eV": -4.5, "upper_mark_eV": -1.2}}, "states_at_the_fermi_level_per_eV_per_atom": 1.06, "mean_states_per_eV_per_atom_in_ranges_from_the_fermi_level": {"−1.5 to 0 eV": 1.83, "−0.3 to 0 eV": 1.06, "0 to 0.3 eV": 1.19, "0 to 1.5 eV": 0.61}, "shares_at_the_fermi_level_percent": {"Ni 3d": 80, "Pd 4d": 9, "Cu 3d": 2, "the rest": 9}, "states_at_the_fermi_level_per_eV_per_atom_of_its_element": {"Ni 3d": 1.17, "Pd 4d": 0.5, "Cu 3d": 0.28}}, "ground_state": {"method": "r²SCAN", "program": "our DFT code", "energy_above_hull_meV_per_atom": 67, "magnetic_order": "ferromagnetic"}, "notes_on_the_results": {"notes": ["Within 1.5 eV of the Fermi level the density of states, per eV and atom and averaged over about 0.1 eV, is highest (2.97) at −1.15 eV. Within 1.5 eV of the Fermi level it is lowest (0.29) at the upper end of that range."]}, "run_times": {"this_property": ["Our DFT code, r²SCAN single point with density of states (11 atoms, 441 k-points, 2,704-point k-mesh for the density of states, spin-polarised): 4.4 min on 16 vCPUs (AMD EPYC)."]}}